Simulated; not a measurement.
{"formula": "Mg3MnS4", "space_group": "P-43m", "property": "orbital make-up of the electronic states", "method": {"name": "r²SCAN, with Löwdin's projections of the states", "program": "our DFT code", "known_error": "In our tests on 61 crystals, our DFT code and VASP agreed within 0.05 eV on a centre and 1 point on a share nine times in ten, but another choice of orbitals often changes a share by 10 to 60% of itself, and typically moves a centre by 0.1 eV, or by 0.3 for an early metal's d and 0.7 for a metal's p."}, "notes": ["Our DFT code projects the states on free atoms' orbitals, made orthogonal by Löwdin's method, and our own script averages over energy, so counts and shares are approximate.", "A shell's centre is the mean energy of the middle 80% of its filled states, over all its element's atoms, and its marks are the means around their 10% and 90% points. Its count includes its share of the bonds, so a formally empty shell has one too.", "Energies are from the valence-band top, and states are counted down to −12 eV, or −17 for S 3p. A shell may have gaps between its marks, so its centre is a mean and needn't be a level. Weight in a distant band can pull a mark far out, and the centre too.", "The shares of the highest filled and the lowest empty state are means over any states that are degenerate with them. Those within 0.3 eV can differ, since a flatter band nearby can outweigh that state.", "The rest of the states lies in shells that aren't named, such as most elements' outer s, or in no orbital, as between the atoms. At the lowest empty state it is so large that the named shells are a poor description. Most metals' empty p shells aren't projected on, so their neighbours' counts and shares take in part of that weight.", "The remaining notes are on the crystal's structure and ground state.", "r²SCAN can choose the wrong magnetic order, or give one to a crystal that really has none."], "caution": "The crystal's structure or ground state is in some doubt; see the notes after the results.", "structure": {"cell": {"a": 5.645}, "sites": [["Mg", "3c", 0, 0.5, 0.5], ["Mn", "1a", 0, 0, 0], ["S", "4e", 0.2484, 0.2484, 0.2484]], "relaxed_in": "r²SCAN", "starting_structure": "a calculated one, made by putting other elements into a structure from the Materials Project or the Crystallography Open Database and relaxing it with the learned potential PET-OMat"}, "values": {"filled_shells": {"Mn 3d": {"electrons_per_atom": 5.3, "centre_eV": -2.07, "lower_mark_eV": -3.5, "upper_mark_eV": -0.3}, "S 3p": {"electrons_per_atom": 5.4, "centre_eV": -2.23, "lower_mark_eV": -3.6, "upper_mark_eV": -0.8}}, "shares_within_0.3_eV_of_the_valence_band_top_percent": {"S 3p": 61, "Mn 3d": 34, "the rest": 4}, "shares_within_0.3_eV_of_the_conduction_band_bottom_percent": {"Mn 3d": 62, "S 3p": 4, "the rest": 34}, "shares_of_the_highest_filled_state_percent": {"S 3p": 66, "Mn 3d": 31, "the rest": 3}, "shares_of_the_lowest_empty_state_percent": {"Mn 3d": 43, "S 3p": 4, "the rest": 53}}, "ground_state": {"method": "r²SCAN", "program": "our DFT code", "energy_above_hull_meV_per_atom": 34, "magnetic_order": "antiferromagnetic"}, "notes_on_the_results": {"notes": ["The remaining notes are on the crystal's structure and ground state.", "Another structure of this formula, one from Alexandria in space group P2/c, lies 15 meV per atom below the crystal.", "Without a U, the gap in r²SCAN of a compound with moments on an open d shell can be several times too narrow."]}, "run_times": {"this_property": ["Our DFT code, r²SCAN single point with density of states (16 atoms, 80 k-points, 490-point k-mesh for the density of states, spin-polarised): 30 s on 16 vCPUs (AMD EPYC)."]}}